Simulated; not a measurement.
{"material": "amorphous SiO₂/largely crystalline HfO₂ with an oxide layer of 75% Ba and 25% Sr", "family": "dipole layers between amorphous silica and largely crystalline hafnia", "design": {"dopant": "Sr", "codopant": "Ba", "share": 75}, "added_cations_1e14_per_cm2": {"Ba": 5.44, "Sr": 1.81}, "method": "Learned potentials made this structure. NEP89 quenched the two films, and PET-MAD relaxed them, and then, with every mass set to 25 u, melted the middle of the stack at 5000 K, held it at 3200 K for 4.5 ps, cooled it to 1400 K in 9 ps and then to 100 K, and relaxed it. r²SCAN at 500 eV (PAW, Γ point, dipole correction) then relaxed it for up to 12 steps, towards 0.12 eV/Å. Atoms tagged 0 stayed where the potentials put them, and those tagged 2 moved as one body. The undoped stacks' and crystalline oxides' values were calculated beforehand in the DFT code, with the same PAW files. A threshold shift is the vacuum step of a blank, which is the same stack with a layer of HfO₂, less this stack's.", "check_against_measurements": "This method missed its check: for six elements, differences between mean shifts were 0.32 V off, where 0.25 was allowed and predicting no change gives 0.44. That supports a large change's direction, and not its size. The other quantities are unchecked. No measured shift was compared for Ba. Measured with Sr alone, in other stacks: the most negative of five caps of unknown dose (Kirsch et al., Applied Physics Letters, 2008), whose shifts were 0.25 to 0.6 V in size (Sivasubramani et al., VLSI Symposium 2007).", "limits": "There is no silicon channel, gate metal or fixed charge, and the layer was put at the interface by hand. The potentials have no explicit long-range electrostatics. PET-MAD's energies favour large dipoles more than r²SCAN's do, so it probably exaggerates differences between layers. The slab's free faces can set its gap. The melt's height is fixed by an assumed volume for each oxide, which the added thickness mostly repeats.", "note": "This is one small glass. Its step scatters from glass to glass by 0.6 to 1.2 V, depending on the layer, so only the mean of many is a prediction. A state's shares are as the DFT code divides it among the atoms, and another division would give other shares.", "zero_of_the_shifts": "The blank only adds HfO₂ to HfO₂, which should shift nothing, yet its vacuum step lies 0.26 ± 0.05 V from that of the stack with no layer, for an unknown cause. So the zero of these shifts is unsure by about that much, and those from the blank were mostly more negative than the measured ones.", "threshold_shift_of_all_cells_V": {"mean": -1.369, "standard_error": 0.078, "cells": 128, "mean_from_the_stack_with_no_layer": -1.104}, "r2SCAN": {"vacuum_step_hafnia_less_silica_eV": 0.072, "slab_gap_eV": 3.47, "highest_filled_state_shares": {"O": 0.94, "Si": 0.0, "Hf": 0.03, "Ba": 0.02, "Sr": 0.01}, "lowest_empty_state_shares": {"O": 0.66, "Si": 0.28, "Hf": 0.0, "Ba": 0.05, "Sr": 0.0}, "threshold_shift_V": -1.048, "largest_force_left_eV_per_angstrom": 0.922, "dopants": {"Ba": {"effective_coordination_number": 5.82, "oxygen_bond_angstrom": 2.737, "share_of_its_oxygens_on_Si": 0.43, "share_of_its_oxygens_on_Hf": 0.61}, "Sr": {"effective_coordination_number": 5.54, "oxygen_bond_angstrom": 2.531, "share_of_its_oxygens_on_Si": 0.1, "share_of_its_oxygens_on_Hf": 0.9}}, "Si_O_Si_bridges": 46, "oxygens_on_one_Si": 5, "O_O_bonds": 0}, "structure_from_the_learned_potentials": {"cell_angstrom": [10.5, 10.5, 30.0], "elements": "O O O O O O Si O Si Si Si O O O O O Si Si Si O O O O O O Si Si Si O O O Si O O O O Si O O O O Si O O O O Si Si O O Si Si O O Si O O O O O Si Si Si Si O O O Si O O O Si O O Hf O O Hf O Hf O O O Hf O Hf O O O O Hf O Hf Hf Hf Hf O O O O O O Hf O O O Hf O Hf O O O O Hf O O Hf Hf O O O Hf O O Hf O Hf O O O Hf Hf O O O Hf Hf O O O O Hf O O Ba Ba O O O O O Ba Ba O O Ba Ba O Sr Sr", "tags": "1011100110110100010100100110001000010111100100001000111100111110010101012111221222212211122121112112112221111211222212122112211221112212211122211111111111111111", "positions_angstrom": [[7.713, 2.609, 10.0], [5.072, 6.774, 6.734], [5.78, 5.945, 9.941], [7.831, 4.13, 11.907], [1.178, 8.429, 12.088], [7.881, 7.636, 6.397], [1.552, 8.604, 6.74], [6.702, 8.076, 11.181], [4.182, 5.953, 9.974], [4.148, 9.952, 6.572], [7.616, 10.346, 11.933], [3.349, 7.316, 10.409], [2.979, 3.093, 6.642], [3.821, 1.162, 13.14], [3.766, 5.393, 8.464], [9.77, 1.144, 8.829], [4.413, 2.364, 6.873], [6.411, 7.84, 12.781], [8.202, 1.289, 9.233], [3.943, 5.012, 11.302], [1.189, 4.68, 8.223], [5.832, 3.13, 6.565], [1.755, 2.744, 13.678], [2.469, 7.542, 7.604], [9.342, 5.638, 5.676], [1.967, 7.219, 11.355], [2.272, 1.207, 13.766], [9.357, 4.074, 6.123], [6.7, 7.83, 8.589], [0.802, 9.751, 7.603], [1.022, 6.536, 10.22], [0.252, 5.694, 9.084], [4.373, 0.968, 6.025], [9.897, 6.681, 8.084], [2.63, 5.498, 6.141], [8.299, 6.327, 10.343], [3.447, 0.871, 9.026], [7.821, 1.501, 12.442], [0.662, 9.958, 10.218], [5.54, 2.585, 11.645], [9.883, 5.513, 12.515], [7.42, 2.819, 6.845], [1.883, 1.278, 8.843], [4.505, 5.009, 13.976], [0.444, 3.66, 6.035], [4.423, 2.023, 8.461], [1.805, 4.212, 6.767], [0.62, 0.262, 8.842], [7.193, 9.236, 13.222], [3.784, 10.035, 8.165], [9.432, 7.019, 6.544], [6.34, 7.835, 7.011], [4.802, 7.374, 12.731], [9.982, 4.572, 10.056], [6.92, 7.063, 9.978], [2.395, 6.317, 12.671], [8.34, 2.939, 5.437], [7.462, 1.465, 7.778], [7.039, 6.626, 13.612], [3.652, 0.931, 10.626], [4.769, 1.127, 11.833], [8.976, 5.172, 11.269], [4.013, 5.928, 12.788], [3.541, 6.37, 7.189], [8.438, 3.956, 7.521], [7.88, 0.042, 10.227], [2.795, 9.296, 5.867], [7.158, 2.702, 11.514], [5.598, 9.187, 6.447], [9.344, 9.882, 12.206], [0.24, 7.899, 6.0], [0.403, 9.855, 11.816], [7.751, 3.136, 22.545], [6.958, 0.902, 19.944], [2.592, 6.567, 20.409], [0.646, 8.457, 16.86], [7.75, 10.137, 22.546], [3.912, 1.382, 23.042], [0.228, 3.618, 18.183], [1.247, 6.631, 24.137], [7.794, 1.384, 24.502], [10.279, 6.633, 22.743], [10.278, 3.133, 22.745], [10.418, 3.442, 20.08], [2.541, 4.882, 24.513], [1.247, 3.131, 24.138], [8.817, 6.765, 18.534], [1.33, 1.876, 20.108], [9.202, 1.681, 20.903], [7.794, 4.883, 24.5], [6.501, 3.13, 24.132], [0.116, 10.036, 19.641], [9.164, 4.882, 23.03], [7.151, 2.988, 20.363], [4.892, 4.89, 18.852], [1.99, 10.402, 20.434], [0.101, 1.381, 24.558], [3.202, 3.696, 18.458], [8.516, 9.586, 18.301], [5.354, 1.38, 24.563], [0.95, 7.306, 19.739], [3.666, 6.484, 18.742], [1.247, 10.13, 24.138], [0.1, 4.882, 24.559], [2.5, 6.635, 22.556], [9.038, 4.792, 20.902], [5.99, 5.836, 15.402], [1.448, 4.581, 20.515], [8.602, 10.322, 20.269], [10.277, 10.131, 22.747], [10.399, 5.02, 15.734], [3.646, 1.206, 20.964], [5.025, 10.131, 22.75], [6.501, 6.63, 24.131], [2.542, 1.385, 24.514], [5.354, 8.38, 24.563], [7.898, 6.556, 20.32], [9.164, 1.382, 23.03], [4.43, 6.954, 15.898], [2.499, 3.136, 22.555], [7.752, 6.635, 22.545], [10.258, 8.229, 18.542], [8.865, 8.376, 20.904], [2.542, 8.384, 24.512], [3.913, 8.381, 23.04], [2.8, 10.173, 18.728], [6.981, 8.404, 17.703], [5.354, 4.881, 24.563], [7.793, 8.383, 24.5], [9.205, 2.276, 16.224], [3.038, 3.085, 20.323], [9.123, 4.103, 16.951], [0.1, 8.38, 24.56], [5.025, 3.131, 22.75], [6.566, 5.074, 20.062], [6.501, 10.13, 24.132], [9.165, 8.381, 23.03], [7.285, 7.208, 16.204], [3.374, 8.44, 20.947], [5.358, 4.58, 16.972], [5.026, 6.63, 22.748], [3.912, 4.881, 23.042], [2.499, 10.137, 22.556], [3.906, 4.902, 20.929], [0.717, 1.049, 17.278], [6.402, 2.025, 16.974], [7.568, 4.394, 15.654], [8.141, 3.249, 18.711], [5.292, 2.932, 19.629], [6.455, 7.799, 19.517], [2.244, 0.487, 15.185], [1.869, 3.332, 11.203], [2.524, 4.977, 16.261], [5.888, 0.026, 11.705], [1.24, 0.511, 12.602], [9.495, 7.155, 14.586], [9.596, 3.146, 13.898], [5.634, 9.765, 17.38], [3.292, 8.943, 16.587], [5.046, 9.918, 19.85]]}, "structure_after_r2SCAN": {"cell_angstrom": [10.5, 10.5, 30.0], "elements": "O O O O O O Si O Si Si Si O O O O O Si Si Si O O O O O O Si Si Si O O O Si O O O O Si O O O O Si O O O O Si Si O O Si Si O O Si O O O O O Si Si Si Si O O O Si O O O Si O O Hf O O Hf O Hf O O O Hf O Hf O O O O Hf O Hf Hf Hf Hf O O O O O O Hf O O O Hf O Hf O O O O Hf O O Hf Hf O O O Hf O O Hf O Hf O O O Hf Hf O O O Hf Hf O O O O Hf O O Ba Ba O O O O O Ba Ba O O Ba Ba O Sr Sr", "tags": "1011100110110100010100100110001000010111100100001000111100111110010101012111221222212211122121112112112221111211222212122112211221112212211122211111111111111111", "positions_angstrom": [[7.77, 2.645, 9.964], [5.072, 6.774, 6.734], [5.811, 5.897, 9.87], [7.768, 4.216, 11.84], [1.174, 8.474, 12.052], [7.881, 7.636, 6.397], [1.552, 8.604, 6.74], [6.492, 8.12, 11.117], [4.215, 5.946, 9.986], [4.148, 9.952, 6.572], [7.616, 10.436, 11.951], [3.376, 7.338, 10.369], [2.979, 3.093, 6.642], [3.713, 1.422, 13.026], [3.766, 5.393, 8.464], [9.77, 1.144, 8.829], [4.413, 2.364, 6.873], [6.376, 7.919, 12.74], [8.202, 1.289, 9.233], [4.038, 5.136, 11.413], [1.189, 4.68, 8.223], [5.832, 3.13, 6.565], [1.592, 2.65, 13.973], [2.469, 7.542, 7.604], [9.342, 5.638, 5.676], [1.984, 7.296, 11.297], [2.237, 1.184, 13.76], [9.357, 4.074, 6.123], [6.7, 7.83, 8.589], [0.802, 9.751, 7.603], [1.031, 6.546, 10.213], [0.252, 5.694, 9.084], [4.373, 0.968, 6.025], [9.897, 6.681, 8.084], [2.63, 5.498, 6.141], [8.304, 6.468, 10.451], [3.447, 0.871, 9.026], [7.836, 1.592, 12.388], [0.649, 9.918, 10.182], [5.538, 2.625, 11.516], [9.96, 5.424, 12.448], [7.42, 2.819, 6.845], [1.883, 1.278, 8.843], [4.392, 5.301, 14.147], [0.444, 3.66, 6.035], [4.423, 2.023, 8.461], [1.805, 4.212, 6.767], [0.62, 0.262, 8.842], [7.297, 9.23, 13.158], [3.784, 10.035, 8.165], [9.432, 7.019, 6.544], [6.34, 7.835, 7.011], [4.729, 7.604, 12.828], [9.908, 4.623, 10.004], [6.891, 7.083, 9.993], [2.382, 6.416, 12.642], [8.34, 2.939, 5.437], [7.462, 1.465, 7.778], [7.008, 6.632, 13.444], [3.74, 0.772, 10.587], [4.744, 1.197, 11.804], [8.957, 5.205, 11.248], [4.02, 6.12, 12.852], [3.541, 6.37, 7.189], [8.438, 3.956, 7.521], [7.798, 0.071, 10.232], [2.795, 9.296, 5.867], [7.152, 2.77, 11.449], [5.598, 9.187, 6.447], [9.36, 9.998, 12.167], [0.24, 7.899, 6.0], [0.41, 9.914, 11.781], [7.612, 3.337, 22.383], [6.961, 1.107, 19.598], [2.423, 6.786, 20.285], [0.734, 8.017, 16.725], [7.611, 10.338, 22.384], [3.773, 1.584, 22.88], [0.269, 4.088, 18.031], [1.107, 6.833, 23.975], [7.655, 1.586, 24.34], [10.139, 6.835, 22.582], [10.138, 3.334, 22.584], [10.289, 3.674, 19.906], [2.402, 5.083, 24.352], [1.108, 3.333, 23.976], [8.966, 6.655, 18.505], [1.211, 2.114, 19.892], [9.076, 1.882, 20.74], [7.655, 5.085, 24.338], [6.362, 3.332, 23.97], [0.028, 10.307, 19.276], [9.025, 5.084, 22.868], [7.124, 3.177, 20.28], [4.843, 5.097, 18.826], [1.888, 10.494, 20.223], [-0.039, 1.583, 24.396], [3.136, 3.819, 18.299], [8.392, 9.518, 18.057], [5.215, 1.582, 24.401], [0.918, 7.868, 19.714], [3.431, 6.606, 18.573], [1.108, 10.332, 23.976], [-0.039, 5.084, 24.398], [2.361, 6.836, 22.394], [8.949, 4.995, 20.796], [6.161, 5.906, 15.386], [1.319, 4.852, 20.361], [8.6, 10.502, 19.945], [10.138, 10.333, 22.585], [10.271, 5.185, 15.55], [3.504, 1.376, 20.78], [4.886, 10.333, 22.588], [6.362, 6.832, 23.969], [2.402, 1.586, 24.353], [5.214, 8.582, 24.401], [7.83, 6.72, 20.166], [9.025, 1.584, 22.868], [5.123, 7.47, 16.218], [2.36, 3.338, 22.393], [7.612, 6.837, 22.383], [10.154, 8.301, 18.303], [8.699, 8.596, 20.695], [2.403, 8.585, 24.35], [3.774, 8.583, 22.879], [2.773, 10.431, 18.543], [6.707, 8.408, 17.347], [5.215, 5.083, 24.401], [7.654, 8.584, 24.338], [9.29, 2.538, 16.356], [2.913, 3.268, 20.192], [9.064, 4.435, 16.934], [-0.04, 8.582, 24.398], [4.886, 3.333, 22.588], [6.497, 5.215, 20.036], [6.362, 10.332, 23.97], [9.026, 8.583, 22.868], [7.688, 7.145, 16.048], [3.322, 8.668, 20.764], [5.458, 4.839, 16.984], [4.886, 6.832, 22.587], [3.773, 5.083, 22.88], [2.36, 10.339, 22.394], [3.789, 5.109, 20.762], [1.139, 1.741, 17.13], [6.464, 2.118, 17.032], [7.533, 4.377, 15.527], [8.262, 3.531, 18.711], [5.265, 3.121, 19.496], [6.338, 7.765, 19.171], [2.324, 0.307, 15.066], [1.706, 3.751, 11.761], [2.099, 5.599, 16.62], [5.881, 0.112, 11.914], [1.264, 0.567, 12.524], [9.58, 7.332, 14.417], [9.388, 3.167, 14.026], [5.593, 10.014, 17.244], [3.299, 9.108, 16.603], [5.039, 10.136, 19.736]]}, "run_times": ["melt and quench of 2 cells with the learned potential PET-MAD, 64 runs (160 atoms): 3,698 to 8,943 s each on 4 vCPUs (AMD EPYC, Intel Xeon).", "r²SCAN relaxation, 128 runs (160 atoms): 133 to 767 s each on 16 vCPUs (AMD EPYC, Intel Xeon).", "HSE06 single point, 4 runs (160 atoms): 456 to 1,087 s each on 16 vCPUs (AMD EPYC, Intel Xeon)."]}